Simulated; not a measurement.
{"formula": "LiYb2InGe2", "space_group": "Pnma", "property": "relaxed structure and formation energy", "method": {"name": "r²SCAN", "program": "dft", "known_error": "On alloys and other crystals with few anions or none in our tests, it missed measured formation enthalpies by 0.05 eV per atom and volumes by 1.5% on average. Its competing phases and elements may have used any of our builds. Put on one zero, their energies agreed within 0.13 meV per atom in nine of ten, but about one magnetic run in fifty ended in another state."}, "notes": ["A learned potential took the relaxation's first steps, and DFT finished it. No distortion of lower symmetry was looked for, except any that an order of spins or orbitals brings, so the crystal may be unstable against one.", "The hull is built from a list of measured and predicted phases of these elements, in the same method. Most of those were relaxed by a learned potential and then loosely by DFT, which in a few left the potential's cell as it was.", "A label such as Yb1 counts that element's sites, in the structure's order.", "The formation energy is relative to bcc Li, fcc Yb, tetragonal In and diamond Ge.", "Our list of phases has no other structure of this formula, so none was compared.", "r²SCAN binds trivalent Yb too weakly, by about 0.6 eV for each Yb atom beyond its usual error, and divalent YbCl₂ by 0.4, in our tests against measurement. It also puts Yb's filled 4f levels too high, which narrows the gap of a compound of divalent Yb or closes it."], "caution": "Some of these results are doubtful; see the notes after them.", "structure": {"cell": {"a": 7.147, "b": 4.357, "c": 16.615}, "sites": [["Li", "4c", 0.008, 0.25, 0.0668], ["Yb", "4c", 0.0193, 0.25, 0.7808], ["Yb", "4c", 0.156, 0.25, 0.5629], ["In", "4c", 0.1509, 0.25, 0.3489], ["Ge", "4c", 0.2303, 0.25, 0.9386], ["Ge", "4c", 0.2656, 0.25, 0.1856]], "relaxed_in": "r²SCAN", "before_relaxation": {"source": "a calculated one from the Materials Project", "space_group": "Pnma", "cell": {"a": 7.187, "b": 4.402, "c": 16.732}, "sites": [["Li", "4c", 0.011, 0.25, 0.0676], ["Yb", "4c", 0.0128, 0.25, 0.7787], ["Yb", "4c", 0.1591, 0.25, 0.5621], ["In", "4c", 0.1565, 0.25, 0.3476], ["Ge", "4c", 0.2287, 0.25, 0.9385], ["Ge", "4c", 0.2709, 0.25, 0.1851]]}}, "values": {"formation_energy_eV_per_atom": -0.697, "energy_above_hull_meV_per_atom": 0, "cohesive_energy_eV_per_atom": 3.33, "band_gap_eV": 0.0, "states_at_fermi_level_per_eV_per_atom": 0.16, "unenhanced_sommerfeld_coefficient_mJ_per_K2_per_mol_of_atoms": 0.39, "density_g_per_cm3": 7.87, "volume_Å3_per_atom": 21.56, "magnetic_order": "none", "formation_energy_with_spin_orbit_eV_per_atom": -0.693, "band_gap_with_spin_orbit_eV": 0.0, "states_at_fermi_level_with_spin_orbit_per_eV_per_atom": null, "dimensions_of_bonding": 3, "is_polar": false, "nearest_neighbours_Å": {"Li–Ge": 2.66, "In–Ge": 2.77, "Yb–Ge": 3.03}, "neighbours": {"Li": "4 Ge (1 at 2.66, 1 at 2.70 and 2 at 2.77 Å), 1 In at 2.91 Å, 2 Li at 3.11 Å and 5 Yb (2 at 3.24, 1 at 3.31 and 2 at 3.35 Å)", "Yb1": "5 Ge (3 at 3.03 and 2 at 3.10 Å), 4 In (2 at 3.30 and 2 at 3.40 Å), 2 Li at 3.35 Å and 4 Yb (1 at 3.67, 2 at 3.72 and 1 at 3.75 Å)", "Yb2": "5 Ge (3 at 3.04 and 2 at 3.11 Å), 3 Li (2 at 3.24 and 1 at 3.31 Å), 3 In (2 at 3.42 and 1 at 3.56 Å) and 4 Yb (1 at 3.67 and 3 at 3.75 Å)", "In": "4 Ge (2 at 2.77, 1 at 2.81 and 1 at 2.84 Å), 1 Li at 2.91 Å and 7 Yb at 3.30 to 3.56 Å", "Ge1": "3 Li (1 at 2.66 and 2 at 2.77 Å), 2 In at 2.77 Å and 4 Yb (1 at 3.03, 1 at 3.04 and 2 at 3.11 Å)", "Ge2": "1 Li at 2.70 Å, 2 In at 2.81 and 2.84 Å and 6 Yb (2 at 3.03, 2 at 3.04 and 2 at 3.10 Å)"}, "lowest_mixture_of_other_formulas": [{"formula": "YbGe", "space_group": "Cmcm", "share_of_atoms": 0.667, "formation_energy_eV_per_atom": -0.823, "structure_is_by_analogy": true}, {"formula": "Li5In6", "space_group": "P-1", "share_of_atoms": 0.183, "formation_energy_eV_per_atom": -0.364, "structure_is_from": "our own calculations"}, {"formula": "Li5In4", "space_group": "P-3m1", "share_of_atoms": 0.15, "formation_energy_eV_per_atom": -0.375, "structure_is_from": "the Materials Project"}], "energy_above_that_mixture_meV_per_atom": -25}, "measured": ["Measured: volume 22.01 Å³/atom (200 K, diffraction)."], "notes_on_the_results": {"notes": ["The values with spin–orbit coupling rest on a further run, with no atom moved. All the others leave it out. The states vary steeply with energy near the Fermi level, so their average can be far from the density at that level itself.", "The states at the Fermi level are averaged over about 0.1 eV. Its bands overlap so little that this average may be what gives it most of them, so they and the Sommerfeld coefficient are only rough.", "The relaxed crystal is itself among the listed phases, one from the Materials Project, and the Materials Project or the COD lists a sample in its space group.", "No lower state came from starting with parallel spins.", "It has no gap, as the valence and conduction bands overlap, by at least 0.08 eV.", "With spin–orbit coupling it has no gap, as the valence and conduction bands overlap by at least 0.07 eV. Without it there is none, as they overlap by at least 0.08 eV. The two overlaps come from different k-points, so a change in them needn't all be the coupling's.", "Its bands, in r²SCAN, touch or overlap only slightly, and that functional can close a real gap."]}, "run_times": {"relaxation_and_ground_state": ["r²SCAN single point (24 atoms, 16 k-points, spin-polarised): 28 s on 4 vCPUs (Intel Xeon).", "r²SCAN single point, 4 runs (24 atoms): from 14 s (80 k-points, light settings) to 48 s (80 k-points, spin-polarised, light settings) on 16 vCPUs, summing to 96 s.", "r²SCAN relaxation (24 atoms, 80 k-points, 6 steps): 32 s on 16 vCPUs (AMD EPYC).", "r²SCAN single point with band energies, 3 runs (24 atoms, 100 k-points): from 20 s (bands at 22 k-points) to 44 s (bands at 114 k-points) on 16 vCPUs (AMD EPYC), summing to 88 s.", "r²SCAN single point with density of states (24 atoms, 32 k-points, 256-point k-mesh for the density of states): 25 s on 16 vCPUs (AMD EPYC).", "r²SCAN+SOC single point with density of states (24 atoms, 32 k-points, 256-point k-mesh for the density of states): 68 s on 16 vCPUs (AMD EPYC).", "r²SCAN+SOC single point with band energies (24 atoms, 32 k-points, bands at 14 k-points): 39 s on 16 vCPUs (AMD EPYC).", "Together these used 95 vCPU-minutes."]}}